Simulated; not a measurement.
{"title": "Selective deposition: binding and first reactions of AcOH [acetic acid] on Si(100)-(2×1), with one H on each dimer atom", "notation": "A star marks what is bound to the surface. OAc is acetato.", "series": [{"series": "Selective deposition: AcOH [acetic acid] on each surface", "what_changes": "the surface"}, {"series": "Selective deposition: each inhibitor on Si(100)-(2×1), with one H on each dimer atom", "what_changes": "the inhibitor"}], "method": {"slab": "The slab was cut from the bulk crystal, with 7 atomic layers and an H-capped back. The lowest 2 layers and their H are held. For this record DFT relaxed all but the 32 held atoms of the slab's 80 (Si₅₆H₂₄), in a periodic cell of 10.87 by 10.87 Å at 90° (1.18 nm²) that is 30 Å high.", "dft": "Plane-wave PAW DFT, with a cutoff of 540 eV (around which the plane waves fade out), a 2×2 mesh of k-points shifted from Γ by 0.5 and 0.5 of a step, Gaussian smearing of 0.01 eV and a dipole correction. Each gas is one molecule in a box, at the same cutoff. Structures were converged on r²SCAN+rVV10's own forces, to 0.03 eV/Å unless a doubt says otherwise, by our optimiser, in which a learned potential only chooses the next point. Each energy is then a single point with a search for lower electronic states, magnetic ones included. The values in HSE06-D3(BJ), optB88-vdW, rev-vdW-DF2 and ωB97M-V are such single points on r²SCAN+rVV10's structures, and not those methods' own minima or saddles.", "search_for_poses": "Poses of the whole molecule were proposed by the learned potential PET-MAD-S 1.6.0 and another learned potential, from 240 starts and by brief heating. DFT relaxed 7 of the lowest. The bound state is the lowest that stayed whole, of those and of the reactions' own starts, and a lower one may exist.", "search_for_reactions": "The sorts of reaction were chosen by rule, from the molecule's groups and the face's sites. Each was searched with the potential PET-MAD (PET-MAD-S 1.6, learned from r²SCAN without spin), with D3(BJ) added, from many docked starts at a few sites of each kind and from the lowest poses, by climbing from half-made bonds and by driving them. A second search with a learned potential proposed further paths. DFT followed the likeliest paths of the likeliest sorts, going by their tops and by how firmly their products are held. A product is its own path's, and a lower one may lie at another site. A saddle has a negative curvature in DFT, and was followed down on both sides. No barrier was searched for between the gas, the bound state and a path's own start. A lower path, or another reaction altogether, may exist.", "warnings": "The optimiser's points go through the program's interface for dynamics, which can warn of a trajectory's energy whenever the search jumps to an unrelated structure. A real change of electronic state at a given structure shows against its single point, and is then listed as a doubt.", "states": "All of these are r²SCAN+rVV10's, unless a key names another method. An atom's number is its place in the cell, and a bonded neighbour is any atom within about 1.3 times the sum of the covalent radii, which at a saddle can be a mere contact. Energies count from the surface before the step, with any arriving gas far away. An imaginary wavenumber is from DFT's curvature along a direction that the optimiser's model gave, so its size is a lower limit. Bader's charges are left out where their basins were doubtful, and on a slab with covalent bonds between like atoms, where their signs can mislead. Löwdin's are on another scale, and are too positive by the electrons that their orbitals miss, as their mean shows. A slab's gap and edges are those of the whole thin slab at its k-points, surface states and underside included, so they aren't the material's own. Those points omit Γ, so they can overstate even the slab's gap, and serve only to compare states. Where a molecule has no bound empty level, its LUMO is a state of its box. The dipole is the whole cell's, and is positive where its positive end is on top. Lists of vibrations hold the other atoms still, and so can give a smaller imaginary one. Positions are those of the molecule and the atoms that hold it, with the vacuum along +z."}, "known_errors": ["This method's transition states missed our check against measurements: r²SCAN+rVV10 put 18 of 19, mostly of small molecules on silicon and metals, lower against the gas than experiments do, and was off by 0.38 eV on average (76% of their mean size, or 3.7 decades in a rate at 250 °C), and rev-vdW-DF2 by 0.30 eV (59%). A second check judged r²SCAN+rVV10's mean errors by pass marks that we fixed beforehand. Its measurements are mostly of small molecules, and its desorptions mostly of weakly bound ones, near 200 K. The 55 free-energy barriers to desorption from metals were 22% off, mostly too high, which passes, but is no better than guessing one value for all (rev-vdW-DF2 was 30% off, mostly too low, and misses). Without Au and Ag r²SCAN+rVV10's error is 32%, which would miss. The 31 on bare oxides and graphite were 18% off, which passes (rev-vdW-DF2 was 29% off, and misses). The 20 prefactors of desorption were 1.5 decades off, mostly too high, which only just passes, but is no better than guessing one value for all. The 16 free-energy barriers to a first reaction on metals were 26% off, mostly too low, which misses (rev-vdW-DF2 was 26% off, mostly too low, and misses). The 14 free-energy barriers to a layer's decomposition on metals were 51% off, mostly too high, which misses, and is no better than guessing one value for all (rev-vdW-DF2 was 50% off, and misses). The worst was four times too high, in a perfect layer that left its fragments no free site, and 3 more layers gave no value. The 10 chances that a precursor reacts at a collision were 4.2 decades off, too high in 8, which misses, and is no better than guessing one value for all (rev-vdW-DF2 was 4.0 decades off, too high in 8, and misses). About half of those references are our estimates from the dose that saturates a face, whereas the calculation is for its best site. The 12 chances that H₂ or CH₄ reacts at a collision with a metal were 1.6 decades off, too high in 12, which passes (rev-vdW-DF2 was 1.0 decades off, too high in 10, and passes). The 43 full layers' densities were 27% off, which misses. On metals the outcome was right for 42 of 43 molecules that react on heating, and 18 of 27 that leave whole, which misses. Another 5 of its slowest cases hadn't ended. No rate was checked for a precursor of Mo, Ru or Hf, on a native oxide, or for any precursor on a layer.", "In r²SCAN+rVV10, 39 bound states moved by 0.02 eV on average (1% of the binding), and by 0.2 eV at most. The tops of 34 fastest reactions moved by 0.11 eV (11% of the barrier): four were lower by 0.1 to 0.5 eV, and three were higher, the worst by 0.8 and 1.2 eV. Once a slower reaction's top fell by 0.5 eV, which made it the fastest. Both searches share their potentials and their rules for sites, so they can miss the same path.", "Outside the rates, energies are electronic ones, extrapolated to no smearing, with no zero-point, thermal or entropy terms and no spin–orbit coupling. They hold for this slab and coverage, and the slab's size wasn't varied for this case.", "The face is one ideal slab, without steps, defects or impurities other than any that its description names, and it carries one such molecule in each cell.", "These are calculated steps on ideal slabs, and no forecast of whether or where a film grows, even where the methods agree. A rule that we built on such steps called 22 of 50 published cases of selective deposition rightly (44%), where always saying “no selectivity” gets 25.", "Our H-terminated Si(100) is taken to keep all its H, but a dimer's loss of H₂ costs only 2.2 eV on average in r²SCAN+rVV10. So a hot face has some bare dimers, whose reactions are left out, and can outweigh those that are given."], "doubts": ["This is the flat monohydride, whereas a wafer that was last cleaned in HF is rougher and richer in H."], "binding": {"value": {"quantity": "adsorption energy, which is negative where it binds. With its sign turned it's the barrier to desorption, if none lies in the way of adsorption", "eV": {"r²SCAN+rVV10": -0.36, "HSE06-D3(BJ)": -0.36, "optB88-vdW": -0.42, "rev-vdW-DF2": -0.32, "ωB97M-V": -0.43}, "agreement": "The slab's 5 methods with dispersion agree on the sign, and span 0.11 eV, or 31% of r²SCAN+rVV10's value."}, "relaxed_poses_above_the_lowest_in_r²SCAN+rVV10_eV": "0.00 (it reacted), 0.11 (it reacted), 0.11 (it reacted), 0.30, 0.30, 0.31, 0.32. These are the relaxations' own energies, before any search for a lower magnetic state.", "held_by": "no bond or hydrogen bond, going by distances", "shortest_distances_Å": {"its O to the face's Si": 3.16}, "states": {"the surface alone": {"bonded_neighbours_Å": {"Si44": "Si37 2.35, Si53 2.36, Si52 2.36, Si40 2.38", "Si47": "Si35 2.35, Si55 2.36, Si56 2.36, Si40 2.38"}, "loewdin_charges_e": {"Si44": 0.02, "Si47": 0.02, "mean of all atoms": 0.04}, "gap_eV": {"r²SCAN+rVV10": 1.69, "HSE06-D3(BJ)": 2.12}, "band_edges_from_the_vacuum_eV": {"r²SCAN+rVV10": {"highest_filled": -5.24, "lowest_empty": -3.56}, "HSE06-D3(BJ)": {"highest_filled": -5.49, "lowest_empty": -3.37}}, "dipole_e_Å": 0.04}, "the free molecule": {"bonded_neighbours_Å": {"O83": "C82 1.20"}, "loewdin_charges_e": {"O83": -0.41, "mean of all atoms": 0.05}, "homo_lumo_gap_eV": {"r²SCAN+rVV10": 6.05, "HSE06-D3(BJ)": 7.23}}, "the bound molecule": {"bonded_neighbours_Å": {"Si44": "Si52 2.35, Si53 2.35, Si37 2.35, Si40 2.38", "Si47": "Si55 2.35, Si56 2.35, Si35 2.35, Si40 2.38", "O83": "C82 1.21"}, "loewdin_charges_e": {"Si44": 0.05, "Si47": 0.05, "O83": -0.43, "mean of all atoms": 0.04}, "gap_eV": {"r²SCAN+rVV10": 1.68, "HSE06-D3(BJ)": 2.11}, "dipole_e_Å": 0.32}}, "vibrations": {"method": "r²SCAN+rVV10, harmonic, with imaginary wavenumbers written as negative", "moving_atoms": "C2H4O2", "zero_point_energy_less_the_reactants_eV": 0.02, "wavenumbers_per_cm": [3705, 3167, 3112, 3044, 1773, 1463, 1459, 1398, 1338, 1208, 1054, 996, 875, 650, 587, 537, 431, 130, 105, 67, 58, 52, 42, 26]}, "positions_Å": "Si35 10.87 0.01 12.24; Si37 5.44 5.43 12.24; Si40 8.15 2.72 12.50; Si44 6.72 4.15 13.75; Si47 9.59 1.28 13.75; Si52 4.91 3.23 14.94; Si53 7.63 5.96 14.95; Si55 8.67 -0.52 14.94; Si56 11.40 2.20 14.94; C81 9.05 3.54 18.29; C82 8.17 2.74 17.38; O83 8.20 2.76 16.17; O84 7.32 1.95 18.07; H85 9.69 4.19 17.71; H86 9.65 2.86 18.90; H87 8.43 4.12 18.98; H88 6.79 1.48 17.41"}, "reactions": [{"sort": "coupling of its O–H with the face's Si–H, which frees H₂", "equation": "Si–H* + AcOH → Si–OAc* + H₂", "reacting_bonds": {"where_the_path's_search_began": "at a SiH bonded to three Si, with that group's own hydrogen, and the acid's other O binding", "bonds_to_form": ["H76–H88", "O83–Si52"], "bonds_to_break": ["Si52–H76", "O84–H88"]}, "outcome": "One saddle was found on the path.", "values": [{"quantity": "barrier, from the bound molecule to the highest saddle", "eV": {"r²SCAN+rVV10": 1.1, "HSE06-D3(BJ)": 1.19, "optB88-vdW": 1.12, "rev-vdW-DF2": 1.06, "ωB97M-V": 1.42}, "agreement": "The slab's 5 methods with dispersion span 0.36 eV, or 33% of r²SCAN+rVV10's value."}, {"quantity": "energy of the highest saddle, from the reactants apart", "eV": {"r²SCAN+rVV10": 0.74, "HSE06-D3(BJ)": 0.83, "optB88-vdW": 0.7, "rev-vdW-DF2": 0.73, "ωB97M-V": 0.99}, "agreement": "The slab's 5 methods with dispersion agree on the sign, and span 0.29 eV, or 39% of r²SCAN+rVV10's value."}, {"quantity": "reaction energy with all the products on the surface, from the reactants apart", "eV": {"r²SCAN+rVV10": -0.76, "HSE06-D3(BJ)": -0.69, "optB88-vdW": -0.91, "rev-vdW-DF2": -0.77, "ωB97M-V": -0.81}, "agreement": "The slab's 5 methods with dispersion agree on the sign, and span 0.22 eV, or 29% of r²SCAN+rVV10's value."}, {"quantity": "reaction energy with the by-product in the gas, from the reactants apart", "eV": {"r²SCAN+rVV10": -0.71, "HSE06-D3(BJ)": -0.61, "optB88-vdW": -0.84, "rev-vdW-DF2": -0.71, "ωB97M-V": -0.74}, "agreement": "The slab's 5 methods with dispersion agree on the sign, and span 0.23 eV, or 32% of r²SCAN+rVV10's value."}, {"quantity": "desorption energy of the by-product, which includes the surface's relaxation afterwards, with no barrier searched for", "eV": {"r²SCAN+rVV10": 0.05, "HSE06-D3(BJ)": 0.07, "optB88-vdW": 0.08, "rev-vdW-DF2": 0.06, "ωB97M-V": 0.07}, "agreement": "The slab's 5 methods with dispersion agree on the sign, and span 0.03 eV, about a value near zero."}], "states": [{"state": "the path's start", "is": "a minimum", "energy_eV": -0.31, "lengths_Å": {"H76–H88": 1.68, "O83–Si52": 3.77, "Si52–H76": 1.5, "O84–H88": 0.98}, "bonded_neighbours_Å": {"Si52": "H76 1.50, Si44 2.35, Si43 2.35, Si49 2.40", "H76": "Si52 1.50", "O83": "C82 1.21", "O84": "H88 0.98, C82 1.34", "H88": "O84 0.98"}, "loewdin_charges_e": {"Si52": 0.17, "H76": -0.1, "O83": -0.43, "O84": -0.45, "H88": 0.41, "mean of all atoms": 0.04}, "gap_eV": {"r²SCAN+rVV10": 1.68, "HSE06-D3(BJ)": 2.11}, "dipole_e_Å": 0.25}, {"state": "the saddle", "is": "a saddle", "energy_eV": 0.74, "lengths_Å": {"H76–H88": 1.04, "O83–Si52": 1.85, "Si52–H76": 1.71, "O84–H88": 1.18}, "angles_deg": {"Si52–H76–H88": 117, "O84–H88–H76": 163, "H76–Si52–O83": 84}, "imaginary_wavenumber_per_cm": 763, "bonded_neighbours_Å": {"Si52": "H76 1.71, O83 1.85, Si43 2.37, Si44 2.42, Si49 2.44", "H76": "Si52 1.71", "O83": "C82 1.28, Si52 1.85", "O84": "H88 1.18, C82 1.26", "H88": "O84 1.18"}, "loewdin_charges_e": {"Si52": 0.49, "H76": -0.18, "O83": -0.45, "O84": -0.37, "H88": 0.3, "mean of all atoms": 0.04}, "gap_eV": {"r²SCAN+rVV10": 1.61, "HSE06-D3(BJ)": 2.04}, "dipole_e_Å": 0.45}, {"state": "the path's end", "is": "a minimum", "energy_eV": -0.76, "lengths_Å": {"H76–H88": 0.74, "O83–Si52": 1.72, "Si52–H76": 3.64, "O84–H88": 4.52}, "bonded_neighbours_Å": {"Si52": "O83 1.72, Si43 2.34, Si44 2.35, Si49 2.40", "H76": "H88 0.74", "O83": "C82 1.34, Si52 1.72", "O84": "C82 1.21", "H88": "H76 0.74"}, "loewdin_charges_e": {"Si52": 0.55, "H76": 0.02, "O83": -0.51, "O84": -0.42, "H88": 0.04, "mean of all atoms": 0.04}, "gap_eV": {"r²SCAN+rVV10": 1.65, "HSE06-D3(BJ)": 2.08}, "dipole_e_Å": 0.33}, {"state": "the surface after the step", "is": "a minimum", "lengths_Å": {"O83–Si52": 1.71}, "bonded_neighbours_Å": {"Si52": "O83 1.71, Si43 2.34, Si44 2.35, Si49 2.40", "O83": "C82 1.34, Si52 1.71", "O84": "C82 1.21"}, "loewdin_charges_e": {"Si52": 0.56, "O83": -0.51, "O84": -0.42, "mean of all atoms": 0.04}, "gap_eV": {"r²SCAN+rVV10": 1.65, "HSE06-D3(BJ)": 2.08}, "band_edges_from_the_vacuum_eV": {"r²SCAN+rVV10": {"highest_filled": -4.79, "lowest_empty": -3.14}, "HSE06-D3(BJ)": {"highest_filled": -5.05, "lowest_empty": -2.96}}, "dipole_e_Å": 0.33}, {"state": "the leaving gas", "is": "a molecule of H₂", "lengths_Å": {"H76–H88": 0.74}, "bonded_neighbours_Å": {"H76": "H88 0.74", "H88": "H76 0.74"}, "loewdin_charges_e": {"H76": 0.04, "H88": 0.04, "mean of all atoms": 0.04}, "homo_lumo_gap_eV": {"r²SCAN+rVV10": 10.91, "HSE06-D3(BJ)": 11.48}}], "vibrations_at_its_top": {"method": "r²SCAN+rVV10, harmonic, with imaginary wavenumbers written as negative", "moving_atoms": "C2H5O2Si", "zero_point_energy_less_the_reactants_eV": -0.1, "wavenumbers_per_cm": [3166, 3119, 3038, 1749, 1705, 1540, 1472, 1439, 1430, 1369, 1222, 1151, 1054, 1032, 950, 694, 608, 580, 535, 414, 399, 346, 220, 158, 119, 83, 57, 50, 21, -774]}, "positions_Å": {"the saddle": "Si43 4.00 1.42 13.73; Si44 6.66 4.13 13.73; Si49 3.25 4.96 14.95; Si52 4.89 3.15 15.07; H76 3.84 2.67 16.33; C81 7.40 2.05 18.21; C82 6.15 2.16 17.42; O83 6.23 2.70 16.26; O84 5.06 1.77 17.91; H85 8.26 1.99 17.55; H86 7.35 1.19 18.88; H87 7.49 2.95 18.82; H88 4.28 2.17 17.13", "the surface after the step": "Si43 4.00 1.43 13.71; Si44 6.73 4.15 13.73; Si49 3.21 4.95 14.94; Si52 4.90 3.24 14.89; C81 5.95 1.51 18.34; C82 5.68 1.63 16.87; O83 5.26 2.86 16.53; O84 5.82 0.74 16.07; H85 6.72 2.23 18.62; H86 6.27 0.50 18.57; H87 5.05 1.77 18.90"}}, {"sort": "scission of its O–H bond", "equation": "AcOH → OAc* + H*, by O–H scission, opening one of the face's Si–Si bonds", "reacting_bonds": {"where_the_path's_search_began": "with the molecule's H brought to a SiH bonded to three Si, and its O to a SiH bonded to three Si, across the bond between those", "bonds_to_form": ["H88–Si55", "O83–Si54"], "bonds_to_break": ["O84–H88", "Si55–Si54"]}, "outcome": "One saddle was found on the path.", "values": [{"quantity": "barrier, from the bound molecule to the highest saddle", "eV": {"r²SCAN+rVV10": 1.45, "HSE06-D3(BJ)": 1.47, "optB88-vdW": 1.45, "rev-vdW-DF2": 1.4, "ωB97M-V": 1.62}, "agreement": "The slab's 5 methods with dispersion span 0.22 eV, or 15% of r²SCAN+rVV10's value."}, {"quantity": "energy of the highest saddle, from the reactants apart", "eV": {"r²SCAN+rVV10": 1.09, "HSE06-D3(BJ)": 1.1, "optB88-vdW": 1.03, "rev-vdW-DF2": 1.08, "ωB97M-V": 1.19}, "agreement": "The slab's 5 methods with dispersion agree on the sign, and span 0.16 eV, or 15% of r²SCAN+rVV10's value."}, {"quantity": "reaction energy with all the products on the surface, from the reactants apart", "eV": {"r²SCAN+rVV10": -0.78, "HSE06-D3(BJ)": -0.68, "optB88-vdW": -0.92, "rev-vdW-DF2": -0.71, "ωB97M-V": -0.91}, "agreement": "The slab's 5 methods with dispersion agree on the sign, and span 0.24 eV, or 31% of r²SCAN+rVV10's value."}], "states": [{"state": "the saddle", "is": "a saddle", "energy_eV": 1.09, "lengths_Å": {"H88–Si55": 2.28, "O83–Si54": 1.86, "O84–H88": 1.02, "Si55–Si54": 3.12}, "angles_deg": {"O84–H88–Si55": 141, "Si54–Si55–H88": 57, "Si55–Si54–O83": 81}, "imaginary_wavenumber_per_cm": 135, "bonded_neighbours_Å": {"Si54": "H78 1.52, O83 1.86, Si45 2.33, Si46 2.35", "Si55": "H79 1.51, Si47 2.34, Si42 2.35", "O83": "C82 1.25, Si54 1.86", "O84": "H88 1.02, C82 1.29", "H88": "O84 1.02"}, "loewdin_charges_e": {"Si54": 0.47, "Si55": -0.17, "O83": -0.38, "O84": -0.36, "H88": 0.36, "mean of all atoms": 0.04}, "gap_eV": {"r²SCAN+rVV10": 1.65, "HSE06-D3(BJ)": 2.04}, "dipole_e_Å": 0.79}, {"state": "the path's end", "is": "a minimum", "energy_eV": -0.78, "lengths_Å": {"H88–Si55": 1.48, "O83–Si54": 1.7, "O84–H88": 2.82, "Si55–Si54": 4.27}, "bonded_neighbours_Å": {"Si54": "H78 1.49, O83 1.70, Si45 2.34, Si46 2.36", "Si55": "H88 1.48, H79 1.49, Si42 2.35, Si47 2.35", "O83": "C82 1.35, Si54 1.70", "O84": "C82 1.21", "H88": "Si55 1.48"}, "loewdin_charges_e": {"Si54": 0.67, "Si55": 0.28, "O83": -0.53, "O84": -0.41, "H88": -0.08, "mean of all atoms": 0.04}, "gap_eV": {"r²SCAN+rVV10": 1.73, "HSE06-D3(BJ)": 2.17}, "dipole_e_Å": 0.24}]}, {"sort": "a reaction in which the face's Si–Si bond parts", "equation": "AcOH → C₂H₄O₂*, with new covalent bonds", "reacting_bonds": {"where_the_path's_search_began": "as in a pose that reacted while it was relaxed", "bonds_to_form": ["O83–Si54", "C82–Si55"], "bonds_to_break": ["Si54–Si55"]}, "outcome": "One saddle was found on the path. The product has a lower form, which a learned potential found and DFT relaxed, and the way to it wasn't calculated. The reaction energy is that form's.", "values": [{"quantity": "barrier, from the bound molecule to the highest saddle", "eV": {"r²SCAN+rVV10": 1.55, "HSE06-D3(BJ)": 1.56, "optB88-vdW": 1.54, "rev-vdW-DF2": 1.5, "ωB97M-V": 1.67}, "agreement": "The slab's 5 methods with dispersion span 0.17 eV, or 11% of r²SCAN+rVV10's value."}, {"quantity": "energy of the highest saddle, from the reactants apart", "eV": {"r²SCAN+rVV10": 1.19, "HSE06-D3(BJ)": 1.2, "optB88-vdW": 1.12, "rev-vdW-DF2": 1.18, "ωB97M-V": 1.24}, "agreement": "The slab's 5 methods with dispersion agree on the sign, and span 0.12 eV, or 10% of r²SCAN+rVV10's value."}, {"quantity": "reaction energy with all the products on the surface, from the reactants apart", "eV": {"r²SCAN+rVV10": -0.66, "HSE06-D3(BJ)": -0.61, "optB88-vdW": -0.73, "rev-vdW-DF2": -0.58, "ωB97M-V": -0.82}, "agreement": "The slab's 5 methods with dispersion agree on the sign, and span 0.24 eV, or 36% of r²SCAN+rVV10's value."}], "notes": ["Where two minima follow each other on the path, the saddle between them wasn't located. They can differ in conformation or in bonding."], "states": [{"state": "the saddle", "is": "a saddle", "energy_eV": 1.19, "lengths_Å": {"O83–Si54": 1.8, "C82–Si55": 3.13, "Si54–Si55": 3.2}, "angles_deg": {"Si55–Si54–O83": 76, "Si54–Si55–C82": 53}, "imaginary_wavenumber_per_cm": 202, "bonded_neighbours_Å": {"Si54": "H78 1.51, O83 1.80, Si46 2.33, Si45 2.34", "Si55": "H79 1.52, Si47 2.34, Si42 2.34", "C82": "O83 1.26, O84 1.30, C81 1.48", "O83": "C82 1.26, Si54 1.80"}, "loewdin_charges_e": {"Si54": 0.5, "Si55": -0.2, "C82": 0.67, "O83": -0.4, "mean of all atoms": 0.04}, "gap_eV": {"r²SCAN+rVV10": 1.32, "HSE06-D3(BJ)": 1.81}, "dipole_e_Å": 0.73}, {"state": "the settled product", "bonded_neighbours_Å": {"Si54": "H78 1.49, O83 1.66, Si46 2.34, Si45 2.37", "Si55": "H79 1.50, C82 1.95, Si42 2.34, Si47 2.36", "C82": "O83 1.41, O84 1.42, C81 1.52, Si55 1.95", "O83": "C82 1.41, Si54 1.66"}, "loewdin_charges_e": {"Si54": 0.7, "Si55": 0.39, "C82": 0.27, "O83": -0.58, "mean of all atoms": 0.04}, "gap_eV": {"r²SCAN+rVV10": 1.73, "HSE06-D3(BJ)": 2.17}, "dipole_e_Å": 0.32}]}], "rates": {"about": "Rates are by transition-state theory, from each named method's energies on r²SCAN+rVV10's structures, with a value for each temperature. The spread is the range of the methods' logarithms. rev-vdW-DF2 and optB88-vdW are close kin, so their agreement shows little. Gases are ideal, with their translation, rigid rotation, symmetry number and spin. Calculated vibrations are r²SCAN+rVV10's harmonic ones, of the whole molecule and of the surface's light atoms that it engages. A small imaginary one counts as real, and any under 50 cm⁻¹ is raised to that. Estimated vibrations come from a rule of ours, which turns a gas's rigid motions into soft vibrations and is fitted to calculated ones, so their prefactors are only typical ones. On 919 calculated states, most of them outside that fit, it misses the free energy's thermal part by 12% on average (about 13-fold in a rate at 280 °C), and by far more with bulky ligands, so it's shifted to match a like calculated state where there is one. Every site is taken to cover 0.2 nm², to match the calculated one, to ignore its neighbours and to trap each molecule that strikes it while it's empty. Desorption follows from that by detailed balance. “At once” marks a constant over kT/h, about 10¹³ s⁻¹, where this theory fails and no spread is given. A reaction's rate is how fast an unreacted site is converted for good, if that were its only reaction. A product can fall back until its by-product leaves, or until a further step uses it up, which is assumed to take a second. Only the time that a site spends unreacted is counted, so a rate can exceed that step's. The rate includes the wait for a molecule, so it can't exceed the collisions, and methods that all reach that limit may still differ on the barrier. Tunnelling, other conformers and a weakly bound molecule's free gliding are left out, so the spread isn't the whole error. These are single steps on an ideal face, and not rates of growth.", "celsius": [150, 250, 350, 450], "gas_pressure_Pa": 10, "log10_collisions_with_a_site_per_second": [4.5, 4.5, 4.4, 4.4], "the_whole_molecule": {"vibrations": "calculated", "entropy_of_adsorption_J_per_mol_K_at_250_C_and_1_bar": -145, "desorption": {"log10_rate_constant_per_second": {"r²SCAN+rVV10": [12.8, "at once", "at once", "at once"], "rev-vdW-DF2": ["at once", "at once", "at once", "at once"], "optB88-vdW": [12.1, 12.8, "at once", "at once"], "HSE06-D3(BJ)": [12.8, "at once", "at once", "at once"], "ωB97M-V": [12.0, 12.7, "at once", "at once"]}}, "log10_share_of_sites_taken_if_it_did_not_react": {"r²SCAN+rVV10": [-8.3, -8.9, -9.3, -9.6], "rev-vdW-DF2": [-8.8, -9.3, -9.7, -9.9], "optB88-vdW": [-7.6, -8.4, -8.9, -9.2], "HSE06-D3(BJ)": [-8.3, -8.9, -9.3, -9.6], "ωB97M-V": [-7.4, -8.2, -8.8, -9.1], "spread": [1.4, 1.1, 0.9, 0.8]}}, "reactions": [{"equation": "Si–H* + AcOH → Si–OAc* + H₂", "vibrations": "calculated", "over_its_transition_state_from_the_bound_molecule": {"log10_prefactor_per_second_at_250_C": 11.8, "arrhenius_activation_energy_eV_at_250_C": {"r²SCAN+rVV10": 0.98, "rev-vdW-DF2": 0.93, "optB88-vdW": 0.99, "HSE06-D3(BJ)": 1.06, "ωB97M-V": 1.3}, "log10_rate_constant_per_second": {"r²SCAN+rVV10": [0.2, 2.4, 3.9, 5.0], "rev-vdW-DF2": [0.7, 2.9, 4.3, 5.3], "optB88-vdW": [0.0, 2.3, 3.8, 4.9], "HSE06-D3(BJ)": [-0.8, 1.6, 3.2, 4.4], "ωB97M-V": [-3.6, -0.7, 1.3, 2.8], "spread": [4.3, 3.6, 3.0, 2.5]}}, "log10_reverse_rate_constant_per_second": {"r²SCAN+rVV10": [-7.9, -4.5, -2.2, -0.6], "rev-vdW-DF2": [-7.8, -4.5, -2.2, -0.6], "optB88-vdW": [-9.1, -5.5, -3.1, -1.3], "HSE06-D3(BJ)": [-8.0, -4.6, -2.3, -0.6], "ωB97M-V": [-11.4, -7.3, -4.6, -2.6], "spread": [3.6, 2.8, 2.4, 2.0]}, "desorption_of_its_by_product": {"log10_prefactor_per_second_at_250_C": 12.4, "log10_rate_constant_per_second": {"r²SCAN+rVV10": [12.9, 12.8, 12.8, 12.7], "rev-vdW-DF2": [12.8, 12.7, 12.7, 12.6], "optB88-vdW": [12.6, 12.6, 12.5, 12.5], "HSE06-D3(BJ)": [12.6, 12.6, 12.5, 12.5], "ωB97M-V": [12.6, 12.6, 12.6, 12.5], "spread": [0.3, 0.2, 0.3, 0.2]}}, "log10_chance_that_a_colliding_molecule_reacts_before_it_leaves": {"r²SCAN+rVV10": [-12.6, -11.0, -9.9, -9.0], "rev-vdW-DF2": [-12.5, -10.9, -9.8, -9.0], "optB88-vdW": [-12.1, -10.6, -9.5, -8.7], "HSE06-D3(BJ)": [-13.6, -11.8, -10.5, -9.6], "ωB97M-V": [-15.6, -13.4, -11.9, -10.7], "spread": [3.5, 2.8, 2.4, 2.0]}, "log10_rate_per_site_per_second_if_it_were_the_only_reaction": {"r²SCAN+rVV10": [-8.1, -6.5, -5.4, -4.6], "rev-vdW-DF2": [-8.0, -6.5, -5.4, -4.6], "optB88-vdW": [-7.6, -6.1, -5.1, -4.3], "HSE06-D3(BJ)": [-9.1, -7.3, -6.1, -5.2], "ωB97M-V": [-11.1, -8.9, -7.4, -6.3], "spread": [3.5, 2.8, 2.3, 2.0]}}, {"equation": "AcOH → OAc* + H*, by O–H scission, opening one of the face's Si–Si bonds", "vibrations": "calculated and estimated", "over_its_transition_state_from_the_bound_molecule": {"log10_prefactor_per_second_at_250_C": 11.8, "log10_rate_constant_per_second": {"r²SCAN+rVV10": [-5.3, -2.0, 0.2, 1.8], "rev-vdW-DF2": [-4.6, -1.5, 0.7, 2.2], "optB88-vdW": [-5.2, -2.0, 0.3, 1.8], "HSE06-D3(BJ)": [-5.4, -2.1, 0.1, 1.7], "ωB97M-V": [-7.3, -3.7, -1.2, 0.6], "spread": [2.7, 2.2, 1.9, 1.6]}}, "log10_rate_per_site_per_second_if_it_were_the_only_reaction": {"r²SCAN+rVV10": [-13.6, -11.0, -9.2, -8.1], "rev-vdW-DF2": [-13.4, -10.8, -9.0, -8.3], "optB88-vdW": [-12.8, -10.3, -8.6, -7.5], "HSE06-D3(BJ)": [-13.7, -11.0, -9.2, -8.5], "ωB97M-V": [-14.7, -11.9, -9.9, -8.5], "spread": [1.9, 1.6, 1.3, 1.0]}}, {"equation": "AcOH → C₂H₄O₂*, with new covalent bonds", "vibrations": "calculated and estimated", "over_its_transition_state_from_the_bound_molecule": {"log10_prefactor_per_second_at_250_C": 11.8, "log10_rate_constant_per_second": {"r²SCAN+rVV10": [-6.5, -3.0, -0.6, 1.1], "rev-vdW-DF2": [-5.8, -2.4, -0.2, 1.5], "optB88-vdW": [-6.3, -2.8, -0.5, 1.2], "HSE06-D3(BJ)": [-6.5, -3.0, -0.6, 1.1], "ωB97M-V": [-7.9, -4.1, -1.6, 0.3], "spread": [2.1, 1.7, 1.4, 1.2]}}, "log10_rate_per_site_per_second_if_it_were_the_only_reaction": {"r²SCAN+rVV10": [-14.8, -11.9, -10.0, -8.8], "rev-vdW-DF2": [-14.6, -11.8, -9.8, -9.2], "optB88-vdW": [-13.9, -11.2, -9.4, -8.3], "HSE06-D3(BJ)": [-14.8, -11.9, -10.0, -9.1], "ωB97M-V": [-15.3, -12.3, -10.3, -8.8], "spread": [1.4, 1.1, 0.9, 0.9]}}]}, "run_times": ["placing of the adsorbate's starts, by geometry alone: 4 s on 4 vCPUs (AMD EPYC).", "relaxations with a learned potential, and not DFT, 2 runs (88 atoms): 3 to 26 s each on one shared H100.", "anneals by molecular dynamics, and relaxations with a learned potential, and not DFT, 4 runs (86 to 88 atoms): 14 to 93 s each on one shared H100.", "search for poses with the learned potential PET-MAD-S 1.6.0 and D3 (88 atoms): 841 s on 16 vCPUs (AMD EPYC).", "r²SCAN+rVV10 relaxation, with the learned potential PET-MAD choosing the steps, 16 runs (80 to 88 atoms): 31 to 519 s each on 16 vCPUs (AMD EPYC, Intel Xeon).", "r²SCAN+rVV10 single point, with a search for lower electronic states, 20 runs (80 to 88 atoms): 52 to 271 s each on 16 vCPUs (AMD EPYC, Intel Xeon).", "r²SCAN+rVV10 relaxation of a molecule in the DFT code, with the learned potential PET-MAD choosing the steps, 2 runs (2 to 8 atoms): 11 to 23 s each on 8 vCPUs (AMD EPYC, Intel Xeon).", "r²SCAN+rVV10 single point of a molecule in the DFT code, with a search for lower electronic states, 2 runs (2 to 8 atoms): 25 to 61 s each on 8 vCPUs (AMD EPYC, Intel Xeon).", "search for the step's paths with the learned potential PET-MAD and D3(BJ), 2 runs (88 atoms): 2,788 to 3,142 s each on 16 vCPUs (AMD EPYC).", "first guesses at the step's saddles with the learned potential PET-MAD and D3(BJ), 2 runs (88 atoms): 224 to 340 s each on 16 vCPUs (AMD EPYC).", "searches for saddles and their ends with a learned potential, and not DFT, 6 runs (88 atoms): 32 to 254 s each on one shared H100.", "turning groups about their bonds, with no energies, 2 runs: 2 s each on 4 vCPUs (AMD EPYC).", "checks of the proposed structures with the learned potential PET-MAD and D3(BJ), 2 runs (88 atoms): 58 to 107 s each on 8 vCPUs (Intel Xeon).", "r²SCAN+rVV10 search for saddles and their ends in the DFT code, with the learned potential PET-MAD choosing the steps, 2 runs (88 atoms): 751 to 882 s each on 16 vCPUs (AMD EPYC).", "rev-vdW-DF2 single point of a molecule in the DFT code, with a search for lower electronic states, 2 runs (2 to 8 atoms): 15 to 144 s each on 8 vCPUs (AMD EPYC, Intel Xeon).", "optB88-vdW single point of a molecule in the DFT code, with a search for lower electronic states, 2 runs (2 to 8 atoms): 12 to 142 s each on 8 vCPUs (AMD EPYC, Intel Xeon).", "HSE06-D3(BJ) single point of a molecule in the DFT code, with a search for lower electronic states, 2 runs (2 to 8 atoms): 18 to 137 s each on 8 vCPUs (AMD EPYC, Intel Xeon).", "ωB97M-V single point of a molecule in the DFT code, with a search for lower electronic states, 2 runs (2 to 8 atoms): 63 to 265 s each on 8 vCPUs (AMD EPYC, Intel Xeon).", "rev-vdW-DF2 single point, with a search for lower electronic states, 3 runs (80 to 88 atoms): 41 to 89 s each on 16 vCPUs (AMD EPYC, Intel Xeon).", "optB88-vdW single point, with a search for lower electronic states, 3 runs (80 to 88 atoms): 34 to 141 s each on 16 vCPUs (AMD EPYC, Intel Xeon).", "HSE06-D3(BJ) single point, with a search for lower electronic states (80 atoms): 20 s on one H200.", "ωB97M-V single point, with a search for lower electronic states (80 atoms): 41 s on one H200.", "rev-vdW-DF2 single points on 4 structures in the DFT code, with a search for lower electronic states (88 atoms): 249 s on 16 vCPUs (Intel Xeon).", "optB88-vdW single points on 4 structures in the DFT code, with a search for lower electronic states (88 atoms): 184 s on 16 vCPUs (AMD EPYC).", "HSE06-D3(BJ) single points on 4 structures in the DFT code, with a search for lower electronic states (88 atoms): 66 s on one H100.", "ωB97M-V single points on 4 structures in the DFT code, with a search for lower electronic states (88 atoms): 195 s on one H100.", "rev-vdW-DF2 single points on 3 structures in the DFT code, with a search for lower electronic states, 2 runs (88 atoms): 123 to 163 s each on 16 vCPUs (AMD EPYC).", "optB88-vdW single points on 3 structures in the DFT code, with a search for lower electronic states, 2 runs (88 atoms): 116 to 126 s each on 16 vCPUs (AMD EPYC).", "HSE06-D3(BJ) single points on 3 structures in the DFT code, with a search for lower electronic states, 2 runs (88 atoms): 49 to 60 s each on one H100.", "ωB97M-V single points on 3 structures in the DFT code, with a search for lower electronic states (88 atoms): 3,782 s on 16 vCPUs (AMD EPYC).", "r²SCAN+rVV10 search for saddles and their ends in the DFT code, with the learned potential PET-MAD choosing the steps (88 atoms): 1,013 s on 32 vCPUs (Intel Xeon).", "HSE06-D3(BJ) single point, with a search for lower electronic states (88 atoms): 18 s on one H100.", "ωB97M-V single point, with a search for lower electronic states (88 atoms): 46 s on one H100.", "ωB97M-V single points on 3 structures in the DFT code, with a search for lower electronic states (88 atoms): 136 s on one H100.", "r²SCAN+rVV10 force constants by finite differences in the DFT code, 5 runs (80 to 88 atoms): 251 to 1,894 s each on 16 vCPUs (Intel Xeon).", "r²SCAN+rVV10 force constants by finite differences in the DFT code, 2 runs (2 to 8 atoms): 55 to 162 s each on 8 vCPUs (AMD EPYC, Intel Xeon).", "HSE06-D3(BJ) single point, with a search for lower electronic states (88 atoms): 324 s on 16 vCPUs (AMD EPYC).", "ωB97M-V single point, with a search for lower electronic states (88 atoms): 1,771 s on 16 vCPUs (AMD EPYC)."]}